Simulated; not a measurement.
{"formula": "Ce4As3", "space_group": "I-43d", "property": "a calculation that gave no result", "of": {"calculation": "harmonic phonons", "settings": {"functional": "r2SCAN", "listed": true, "wide": true}}, "method": {"name": "harmonic phonons, for the crystal as relaxed in r²SCAN+rVV10", "program": "dft"}, "notes": ["The remaining notes are on the crystal's structure and ground state.", "r²SCAN leaves the 4f electron of trivalent Ce at the Fermi level, which can make an insulator a metal. A partly filled 4f shell has several states in r²SCAN, and a calculation can end in one that is up to 0.1 eV per atom above the lowest.", "r²SCAN+rVV10 can give a metal moments that are too large, or that the real one lacks, and can choose the wrong order."], "caution": "Some of these results are doubtful; see the notes after them.", "structure": {"cell": {"a": 9.064}, "sites": [["Ce", "16c", 0.0688, 0.0688, 0.0688], ["As", "12a", 0.375, 0, 0.25]], "relaxed_in": "r²SCAN+rVV10", "starting_structure": "a calculated one from the Materials Project"}, "ground_state": {"method": "r²SCAN+rVV10", "program": "dft", "energy_above_hull_meV_per_atom": 19, "magnetic_order": "ferromagnetic", "kind_of_order_is_decided_in_this_method": false}, "notes_on_the_results": {"notes": ["The spectrum isn't settled, since shifts of the atoms by about 0.003 Å changed the energy or the moments by more than harmonic forces allow.", "The remaining notes are on the crystal's structure and ground state.", "The magnetic order is undecided, since the states that were compared may fill their orbitals differently."]}, "run_times": {"this_calculation": ["r²SCAN+rVV10 single point (14 atoms, 256 k-points, spin-polarised): 9.6 min on 16 vCPUs (Intel Xeon).", "r²SCAN+rVV10 single point, 4 runs (14 atoms, 256 k-points, spin-polarised): 42 to 97 min each on 32 vCPUs, summing to 4.1 h.", "r²SCAN+rVV10 single point, with its SCF unconverged, 6 runs (14 atoms, 256 k-points, spin-polarised): 19 to 96 min each on 16 vCPUs, summing to 5.9 h.", "Together these used 227 vCPU-hours."]}}